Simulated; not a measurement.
{"material": "amorphous SiO₂/largely crystalline HfO₂ with an oxide layer of Mg", "family": "dipole layers between amorphous silica and largely crystalline hafnia", "design": {"dopant": "Mg", "codopant": null, "share": 50}, "added_cations_1e14_per_cm2": {"Mg": 7.26}, "method": "Learned potentials made this structure. NEP89 quenched the two films, and PET-MAD relaxed them, and then, with every mass set to 25 u, melted the middle of the stack at 5000 K, held it at 3200 K for 4.5 ps, cooled it to 1400 K in 9 ps and then to 100 K, and relaxed it. r²SCAN at 500 eV (PAW, Γ point, dipole correction) then relaxed it for up to 12 steps, towards 0.12 eV/Å. Atoms tagged 0 stayed where the potentials put them, and those tagged 2 moved as one body. A threshold shift is the vacuum step of a blank, which is the same stack with a layer of HfO₂, less this stack's.", "check_against_measurements": "This method missed its check: for six elements, differences between mean shifts were 0.32 V off, where 0.25 was allowed and predicting no change gives 0.44. That supports a large change's direction, and not its size. The other quantities are unchecked.", "limits": "There is no silicon channel, gate metal or fixed charge, and the layer was put at the interface by hand. The potentials have no explicit long-range electrostatics. PET-MAD's energies favour large dipoles more than r²SCAN's do, so it probably exaggerates differences between layers. The slab's free faces can set its gap.", "note": "This is one small glass. Its step scatters by about 0.8 V from glass to glass, so only the mean of many is a prediction. A state's shares are as the DFT code divides it among the atoms, and another division would give other shares.", "caution": "Some of these results are doubtful; see the notes after them.", "zero_of_the_shifts": "The blank only adds HfO₂ to HfO₂, which should shift nothing, yet its vacuum step lies 0.26 ± 0.05 V from that of the stack with no layer, for an unknown cause. So the zero of these shifts is unsure by about that much, and those from the blank were mostly more negative than the measured ones.", "threshold_shift_of_all_cells_V": {"mean": -0.404, "standard_error": 0.085, "cells": 128, "mean_from_the_stack_with_no_layer": -0.139}, "r2SCAN": {"vacuum_step_hafnia_less_silica_eV": -2.046, "slab_gap_eV": 3.811, "highest_filled_state_shares": {"Si": 0.04, "O": 0.95, "Hf": 0.0, "Mg": 0.01}, "lowest_empty_state_shares": {"Si": 0.0, "O": 0.4, "Hf": 0.59, "Mg": 0.01}, "threshold_shift_V": 0.129, "largest_force_left_eV_per_angstrom": 0.25, "dopants": {"Mg": {"effective_coordination_number": 4.19, "oxygen_bond_angstrom": 2.044, "share_of_its_oxygens_on_Si": 0.5, "share_of_its_oxygens_on_Hf": 0.73}}, "Si_O_Si_bridges": 40, "oxygens_on_one_Si": 16, "O_O_bonds": 0}, "structure_from_the_learned_potentials": {"cell_angstrom": [10.5, 10.5, 28.0], "elements": "Si Si O O Si O Si O O O O O Si O O O Si O O O O Si O O Si O O O O O Si O O O O O O Si O O Si O O O Si O O O O O O Si O Si O O O Si O Si Si O Si Si Si Si Si O Si O Si O O O O Hf O Hf O O Hf O O Hf Hf Hf O Hf Hf O Hf O O O O O O O O Hf Hf O O O Hf Hf O Hf O O O O O Hf O O Hf Hf O O O Hf O O O O O Hf O O O Hf Hf O O O O Hf Hf Hf O O O O Mg O Mg O Mg O O Mg Mg O O O Mg Mg Mg O", "tags": "1110110010101001010011110011100110001110111001110010000001111010000001102221222211111211211112222121222122122211211222111121112111222122112121211111111111111111", "positions_angstrom": [[8.944, 8.858, 11.178], [8.357, 5.485, 13.123], [9.337, 7.757, 10.055], [8.092, 8.083, 7.799], [0.327, 3.189, 9.074], [7.863, 6.777, 14.011], [3.524, 4.917, 7.824], [3.116, 3.634, 6.88], [2.776, 7.943, 9.937], [4.098, 6.416, 5.332], [4.15, 3.244, 11.545], [0.769, 2.7, 5.903], [0.329, 9.056, 13.59], [2.774, 8.664, 6.302], [2.64, 6.227, 7.465], [7.844, 1.517, 9.477], [5.498, 5.743, 5.965], [0.77, 4.657, 9.502], [1.29, 6.825, 5.377], [4.812, 10.078, 5.896], [5.226, 9.122, 10.059], [4.795, 3.51, 10.125], [1.807, 5.993, 12.2], [3.312, 10.229, 11.225], [6.309, 0.128, 6.091], [5.06, 5.32, 7.471], [7.335, 8.796, 11.643], [5.136, 7.702, 12.404], [3.659, 4.52, 9.397], [6.863, 2.955, 7.534], [2.055, 2.389, 6.86], [5.185, 2.136, 9.323], [0.113, 8.043, 14.831], [10.346, 6.828, 7.718], [1.585, 2.335, 8.418], [8.13, 5.674, 8.812], [1.547, 3.525, 13.3], [8.928, 1.406, 10.624], [4.187, 9.498, 16.714], [6.619, 6.899, 5.909], [1.048, 5.058, 13.306], [10.222, 2.312, 10.328], [6.261, 4.228, 10.209], [3.594, 10.123, 8.332], [2.75, 7.057, 6.072], [6.263, 6.808, 10.134], [8.102, 5.604, 11.518], [7.448, 0.294, 14.463], [6.418, 1.572, 5.331], [9.166, 7.465, 5.477], [9.351, 10.337, 10.727], [3.431, 10.082, 6.725], [10.021, 4.987, 5.966], [7.791, 7.989, 6.191], [2.642, 0.963, 6.361], [6.151, 4.342, 5.357], [6.517, 0.387, 7.676], [5.916, 8.067, 11.042], [9.821, 8.476, 12.467], [3.607, 9.31, 9.819], [3.017, 10.216, 12.822], [9.66, 3.036, 7.887], [7.211, 5.511, 10.164], [9.029, 7.041, 8.638], [10.364, 6.546, 6.107], [6.956, 3.012, 5.901], [6.589, 1.735, 8.561], [8.534, 3.008, 5.504], [9.867, 3.431, 6.312], [9.93, 5.184, 13.288], [4.291, 8.687, 15.276], [7.341, 9.453, 5.638], [6.064, 7.382, 22.662], [8.457, 9.131, 20.655], [3.257, 0.381, 22.61], [5.638, 5.835, 18.316], [5.735, 2.132, 20.851], [9.874, 0.378, 21.14], [6.064, 0.382, 22.663], [3.207, 9.132, 20.653], [0.37, 1.919, 18.082], [7.302, 4.386, 13.718], [2.357, 5.804, 17.313], [3.637, 2.144, 18.48], [3.39, 5.028, 15.728], [7.208, 9.131, 22.24], [1.524, 8.45, 17.613], [7.362, 2.257, 18.603], [4.622, 7.381, 21.136], [3.16, 7.534, 15.126], [3.019, 9.292, 18.503], [8.724, 1.903, 17.275], [4.221, 5.162, 13.865], [5.735, 5.631, 20.85], [3.206, 2.132, 20.653], [0.815, 0.378, 22.666], [3.206, 5.634, 20.654], [5.243, 5.567, 16.417], [8.505, 3.882, 22.614], [8.849, 5.64, 18.462], [1.96, 5.628, 22.241], [6.064, 3.882, 22.664], [0.485, 9.13, 20.853], [9.188, 2.348, 14.533], [7.209, 5.63, 22.241], [1.96, 2.129, 22.241], [8.796, 9.281, 16.55], [7.209, 2.13, 22.241], [0.814, 3.879, 22.669], [3.255, 3.881, 22.609], [7.277, 6.959, 18.114], [4.447, 7.395, 18.983], [8.456, 2.132, 20.656], [3.726, 2.958, 13.456], [1.917, 3.202, 18.332], [3.256, 7.382, 22.612], [9.872, 7.379, 21.141], [4.623, 3.882, 21.136], [2.119, 0.655, 18.355], [9.832, 3.842, 18.98], [5.439, 2.153, 13.836], [1.102, 7.024, 16.312], [0.484, 5.629, 20.854], [3.333, 3.132, 15.575], [9.761, 6.242, 16.722], [9.676, 7.424, 19.095], [0.484, 2.13, 20.856], [7.401, 2.304, 13.636], [4.362, 4.07, 19.019], [4.449, 0.282, 19.071], [0.816, 7.379, 22.665], [1.961, 9.128, 22.24], [9.872, 3.879, 21.142], [7.219, 0.081, 18.611], [8.505, 7.382, 22.615], [8.506, 0.38, 22.613], [10.432, 0.042, 14.052], [8.701, 9.234, 18.544], [4.624, 0.383, 21.138], [9.136, 0.657, 15.593], [5.734, 9.132, 20.85], [9.939, 0.256, 19.015], [8.456, 5.633, 20.656], [5.599, 2.027, 17.651], [3.382, 6.871, 13.038], [7.159, 4.333, 18.49], [1.852, 6.151, 10.165], [0.524, 1.448, 16.215], [8.759, 7.561, 15.549], [5.791, 8.099, 15.113], [8.125, 1.869, 11.926], [2.401, 4.962, 18.997], [6.017, 6.043, 14.534], [4.219, 9.713, 13.916], [2.585, 1.171, 13.363], [1.874, 9.049, 13.06], [5.664, 0.037, 17.514], [6.424, 9.237, 13.608], [0.809, 1.924, 14.217], [1.538, 5.579, 14.807]]}, "structure_after_r2SCAN": {"cell_angstrom": [10.5, 10.5, 28.0], "elements": "Si Si O O Si O Si O O O O O Si O O O Si O O O O Si O O Si O O O O O Si O O O O O O Si O O Si O O O Si O O O O O O Si O Si O O O Si O Si Si O Si Si Si Si Si O Si O Si O O O O Hf O Hf O O Hf O O Hf Hf Hf O Hf Hf O Hf O O O O O O O O Hf Hf O O O Hf Hf O Hf O O O O O Hf O O Hf Hf O O O Hf O O O O O Hf O O O Hf Hf O O O O Hf Hf Hf O O O O Mg O Mg O Mg O O Mg Mg O O O Mg Mg Mg O", "tags": "1110110010101001010011110011100110001110111001110010000001111010000001102221222211111211211112222121222122122211211222111121112111222122112121211111111111111111", "positions_angstrom": [[8.97, 8.897, 11.084], [8.6, 5.507, 13.065], [9.35, 7.705, 10.066], [8.092, 8.083, 7.799], [0.319, 3.183, 9.078], [8.16, 6.808, 13.915], [3.524, 4.917, 7.824], [3.116, 3.634, 6.88], [2.782, 7.961, 9.912], [4.098, 6.416, 5.332], [4.169, 3.205, 11.47], [0.769, 2.7, 5.903], [0.488, 9.186, 13.427], [2.774, 8.664, 6.302], [2.64, 6.227, 7.465], [7.732, 1.675, 9.63], [5.498, 5.743, 5.965], [0.764, 4.652, 9.485], [1.29, 6.825, 5.377], [4.812, 10.078, 5.896], [5.185, 9.101, 10.219], [4.814, 3.535, 10.065], [1.926, 6.032, 12.058], [3.24, 10.424, 10.989], [6.309, 0.128, 6.091], [5.06, 5.32, 7.471], [7.379, 8.895, 11.655], [5.273, 7.385, 12.401], [3.661, 4.543, 9.394], [6.863, 2.955, 7.534], [2.055, 2.389, 6.86], [5.159, 2.172, 9.25], [0.393, 8.109, 14.595], [10.346, 6.828, 7.718], [1.585, 2.335, 8.418], [8.13, 5.674, 8.812], [1.855, 3.632, 13.32], [8.926, 1.341, 10.623], [4.596, 9.91, 16.253], [6.619, 6.899, 5.909], [1.287, 5.141, 13.25], [10.176, 2.328, 10.36], [6.25, 4.286, 10.251], [3.594, 10.123, 8.332], [2.75, 7.057, 6.072], [6.431, 6.888, 10.131], [8.257, 5.548, 11.468], [7.515, 0.732, 14.945], [6.418, 1.572, 5.331], [9.166, 7.465, 5.477], [9.35, 10.289, 10.381], [3.431, 10.082, 6.725], [10.021, 4.987, 5.966], [7.791, 7.989, 6.191], [2.642, 0.963, 6.361], [6.151, 4.342, 5.357], [6.517, 0.387, 7.676], [5.986, 8.049, 11.117], [9.914, 8.667, 12.346], [3.602, 9.324, 9.787], [3.126, 10.357, 12.586], [9.66, 3.036, 7.887], [7.27, 5.519, 10.178], [9.029, 7.041, 8.638], [10.364, 6.546, 6.107], [6.956, 3.012, 5.901], [6.589, 1.735, 8.561], [8.534, 3.008, 5.504], [9.867, 3.431, 6.312], [10.168, 5.171, 13.246], [4.642, 8.975, 14.901], [7.341, 9.453, 5.638], [6.626, 7.717, 22.263], [9.019, 9.466, 20.256], [3.819, 0.716, 22.211], [6.156, 6.126, 17.883], [6.298, 2.467, 20.452], [10.436, 0.713, 20.741], [6.626, 0.717, 22.264], [3.769, 9.468, 20.254], [0.898, 2.305, 17.777], [7.514, 4.421, 13.628], [2.848, 6.175, 17.081], [4.199, 2.516, 17.807], [3.755, 5.1, 15.623], [7.77, 9.466, 21.841], [2.047, 8.842, 17.281], [7.795, 2.559, 18.291], [5.184, 7.717, 20.737], [3.547, 7.784, 14.853], [3.572, 9.751, 18.098], [9.277, 2.38, 17.064], [4.384, 5.069, 13.72], [6.298, 5.966, 20.451], [3.768, 2.468, 20.254], [1.377, 0.713, 22.267], [3.768, 5.97, 20.254], [5.571, 5.883, 16.025], [9.067, 4.218, 22.215], [9.365, 5.885, 18.105], [2.522, 5.964, 21.842], [6.626, 4.218, 22.265], [1.047, 9.465, 20.454], [9.481, 2.454, 14.266], [7.771, 5.966, 21.842], [2.522, 2.464, 21.841], [9.326, 9.474, 16.221], [7.771, 2.466, 21.842], [1.376, 4.215, 22.269], [3.817, 4.216, 22.21], [7.846, 7.124, 17.364], [5.118, 7.7, 18.61], [9.018, 2.468, 20.257], [3.979, 2.983, 13.363], [2.434, 3.579, 17.935], [3.818, 7.717, 22.213], [10.434, 7.714, 20.742], [5.185, 4.218, 20.737], [2.651, 1.043, 17.969], [10.455, 4.207, 18.645], [5.651, 1.98, 13.537], [1.58, 7.354, 16.069], [1.046, 5.964, 20.455], [3.916, 3.147, 15.751], [10.35, 6.365, 16.45], [10.155, 7.725, 18.705], [1.046, 2.465, 20.456], [7.594, 2.445, 13.641], [4.906, 4.384, 18.575], [5.052, 0.683, 18.592], [1.378, 7.714, 22.266], [2.523, 9.463, 21.84], [10.434, 4.214, 20.742], [7.766, 0.389, 18.092], [9.068, 7.717, 22.216], [9.068, 0.715, 22.214], [10.598, 0.17, 13.894], [9.257, 9.553, 18.188], [5.186, 0.718, 20.738], [9.534, 0.939, 15.557], [6.297, 9.467, 20.451], [10.48, 0.57, 18.621], [9.018, 5.968, 20.256], [6.214, 2.405, 17.134], [3.451, 6.866, 12.955], [7.67, 4.624, 18.24], [1.856, 6.182, 10.071], [0.943, 1.714, 15.925], [9.014, 7.606, 15.495], [6.19, 8.55, 14.72], [8.216, 1.414, 12.087], [2.812, 5.274, 18.721], [6.174, 6.521, 14.12], [4.47, 9.865, 13.461], [2.748, 1.27, 13.25], [2.027, 9.18, 12.883], [6.331, 0.436, 16.722], [6.668, 10.057, 13.464], [0.978, 2.014, 13.901], [1.95, 5.775, 14.637]]}, "notes_on_the_results": {"known_limit": "The melt's height was fixed by an assumed volume for each oxide, mostly near its crystal's, so the added thickness largely repeats that input, and says little about which volumes suit a glass. Also, the blank's own HfO₂ opens about two Si–O–Si bridges a cell, and leaves about four more oxygens on one Si, so a gain in bridges against the blank needn't mean that a layer makes any. "}, "run_times": ["melt and quench of 2 cells with the learned potential PET-MAD, 64 runs (160 atoms): 1,959 to 4,689 s each on 4 vCPUs (AMD EPYC, Intel Xeon).", "r²SCAN relaxation, 128 runs (160 atoms): 95 to 532 s each on 16 vCPUs (AMD EPYC, Intel Xeon).", "HSE06 single point, 4 runs (160 atoms): 400 to 609 s each on 16 vCPUs (AMD EPYC, Intel Xeon)."]}